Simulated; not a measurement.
{"material": "Pm-3n Mo₃Si(111) on Pbcn W₂C(101)", "family": "joints between two conductors", "design": {"substrate": "W2C", "film": "Mo3Si", "fit": 1}, "method": "One abrupt interface between two stoichiometric slabs in vacuum, at 0 K, with the film strained to the substrate. Indices are on the axes of each space group's standard setting. Each crystal was relaxed beforehand in r²SCAN+rVV10 in VASP. The learned potential PET-MAD ranked its faces and endings, and with D3 chose the arrangement, and but for magnetic metals and some other magnets set the film's thinning and inner displacements and each slab's far face, which DFT holds as they are. r²SCAN+rVV10 in our DFT code (PAW, 480 eV, dipole correction) relaxed up to 6 Å on each side of the interface, and the same atoms of each slab alone, for up to three pairs of endings. The values are those of the pair with the highest work of separation less the cost of its two cuts, which is the potential's less what the bare slabs gain in DFT.", "check_against_measurements": {"summary": "The works were compared with published values for 30 pairs. The 6 pairs of solid elements, whose values rest on estimated surface energies, were 0.27 J/m² off (root mean square), but the 24 of a metal on a carbide, nitride or boride, mostly measured as liquid drops and then raised by 28% (the median by which the solid metals' calculated surface energies exceed their liquids' measured surface tensions), were 1.3 J/m² too high on average, and their differences hardly beat predicting none (1.15 against 1.26 J/m²). The work functions of 41 faces, nearly all of elements, were 0.31 eV off, and 0.11 eV too low on average. Works between other compounds, and the distance, are unchecked. About a fifth of the library was added after this comparison: most of its magnets, ordered alloys and semimetals, every crystal of over 24 atoms, and those with Pr, Nd or a noble gas.", "properties": {"work of separation": {"bar": "missed, with an error in a change of 1.18 J/m², against a bar of 0.45 and 1.44 for predicting no change", "least_change_taken_as_resolved": "1.45 J/m²"}, "contact potential": {"bar": "missed, with an error in a change of 0.41 eV, against a bar of 0.30 and 0.82 for predicting no change", "least_change_taken_as_resolved": "0.45 eV"}}}, "warnings": ["Nothing tests how far the two crystals would react in time, or whether this interface could be grown. Other faces, endings or oxygen contents can give very different values."], "substrate": {"formula": "W2C", "space_group": "Pbcn", "lattice_lengths_A": [4.705, 6.063, 5.194], "face": "(101)", "cells_in_the_ending": 1, "outer_planes_before_relaxing": "W, W₂ at 1.2 Å, WC₂ at 1.5 Å, W at 1.7 Å (the cut goes through a plane of W₂, and leaves it partly filled, with W)", "on_the_relaxed_bare_face": "each element's outermost atom lies at a depth of 0.0 Å for W and 0.7 Å for C", "bare_work_function_eV": 4.28}, "film": {"formula": "Mo3Si", "space_group": "Pm-3n", "lattice_lengths_A": [4.884, 4.884, 4.884], "face": "(111)", "cells_in_the_ending": 1, "outer_planes_before_relaxing": "Mo₃, Si at 0.7 Å, Mo₃ at 1.4 Å, Si at 2.1 Å", "on_the_relaxed_bare_face": "each element's outermost atom lies at a depth of 0.0 Å for Mo and 0.6 Å for Si", "note": "The lattice lengths are the unstrained crystal's, and the bare levels the strained film's.", "bare_work_function_eV": 4.01}, "fit": "2 cells of Mo₃Si(111) on 2 of W₂C(101), with [10-1] along [10-1], in 85.0 Å² and 156 atoms; the film is strained by +1.5% and +1.4% in the plane and −0.9% along its normal", "values": {"work_of_separation_J_per_m2": 5.45, "shortest_distance_across_A": 2.1, "contact_potential_eV": -0.28}, "standard_errors": {"work_of_separation_J_per_m2": 0.19, "contact_potential_eV": 0.18, "shortest_distance_across_A": 0.02}, "definitions": {"work_of_separation_J_per_m2": "The energy to part the interface into two relaxed slabs, with the film still strained.", "shortest_distance_across_A": "The shortest distance between an atom of the substrate and one of the film.", "contact_potential_eV": "The film's work function less the substrate's, on the bare faces that join.", "standard_errors": "Rough allowances for tied endings, a field in a slab, charge in r²SCAN's bands or a semimetal's gap on the k-mesh. They aren't statistical, and leave out the method's own error."}, "search": ["the learned potential PET-MAD, with D3's dispersion, relaxed 120 placings of 6 pairs of endings, and has a work of separation of 5.53 J/m² for this one", "W₂C ends, before relaxing and in one cell of its face, in W, W₂ at 1.2 Å, WC₂ at 1.5 Å, W at 1.7 Å (the cut goes through a plane of W₂, and leaves it partly filled, with W)", "Mo₃Si ends, before relaxing and in one cell of its face, in Mo₃, Si at 0.7 Å, Mo₃ at 1.4 Å, Si at 2.1 Å"], "other_endings": ["in the same DFT with Mo₃Si ending in Si, Mo₃ at 0.7 Å, Si at 1.4 Å, Mo₃ at 2.1 Å, which ranks 0.23 J/m² behind: contact potential +0.08 eV and work of separation 5.23 J/m², with a bare work function of 4.36 eV for Mo₃Si and Mo–C nearest across (its joined cell's furthest atom, of W, moved 2.45 Å; less sure, for a rearranged joined cell)", "in the same DFT with W₂C ending in W₂, WC₂ at 0.4 Å, W at 0.6 Å, W₂ at 1.8 Å and Mo₃Si ending in Si, Mo₃ at 0.7 Å, Si at 1.4 Å, Mo₃ at 2.1 Å, which ranks 0.30 J/m² behind: contact potential −0.18 eV and work of separation 5.07 J/m², with a bare work function of 4.54 eV for W₂C, a bare work function of 4.36 eV for Mo₃Si and Mo–C nearest across (its joined cell's furthest atom, of Mo, moved 1.38 Å; less sure, for a rearranged joined cell)", "another pair of endings ties with the first, in this ranking or in the potential's alone, so its values could have come first"], "bonding": "shortest distance across 2.10 Å (Mo–C, the film's atom first); contacts within 1.17 times their covalent radii and 0.7 Å of both atoms' shortest: Mo–C 4.7 per nm² at 2.10–2.39 Å, Mo–W 23.5 per nm² at 2.43–3.67 Å, Si–W 4.7 per nm² at 2.60–2.89 Å", "structure": {"cell_A": [[0.0, 7.008, 0.0], [-12.126, 0.0, 0.0], [0.0, 0.0, 38.4]], "symbols": "W C C W W W W C C W W W W C C W W W W C C W W W W C C W W W W C C W W W W C C W W W W C C W W W W C C W W W W C C W W W W C C W W W W C C W W W W C C W W W W C C W W W Si Mo Mo Mo Si Mo Mo Mo Si Mo Mo Mo Si Mo Mo Mo Si Mo Mo Mo Si Mo Mo Mo Si Mo Mo Mo Si Mo Mo Mo Si Mo Mo Mo Si Mo Mo Mo Si Mo Mo Mo Si Mo Mo Mo Si Mo Mo Mo Si Mo Mo Mo Si Mo Mo Mo Si Mo Mo Mo Si Mo Mo Mo Si Mo Mo Mo", "substrate_atoms": 84, "positions_from_the_learned_potential_A": [[-5.25, 2.89, 7.31], [-3.91, 1.39, 7.09], [-5.39, 4.93, 7.24], [-5.3, 6.92, 7.64], [-2.47, 0.17, 7.8], [-3.73, 4.92, 8.7], [-0.76, 4.83, 8.83], [-2.27, 3.45, 8.9], [-0.75, 6.94, 9.03], [-0.74, 2.06, 9.21], [-3.76, 2.04, 9.25], [-2.27, 6.78, 10.46], [-5.29, 6.78, 10.51], [-3.77, 5.33, 10.75], [-5.32, 1.85, 10.74], [-5.33, 3.93, 11.02], [-2.29, 3.88, 11.08], [-3.78, 1.73, 12.2], [-0.74, 1.69, 12.25], [-2.3, 0.27, 12.51], [-0.73, 3.78, 12.51], [-0.74, 5.86, 12.77], [-3.78, 5.82, 12.81], [-2.27, 3.63, 13.92], [-5.32, 3.61, 13.99], [-3.78, 2.18, 14.26], [-5.34, 5.72, 14.24], [-5.35, 0.8, 14.56], [-2.28, 0.74, 14.53], [-3.77, 5.55, 15.6], [-0.73, 5.5, 15.71], [-2.31, 4.11, 15.96], [-0.71, 0.64, 15.91], [-0.8, 2.72, 16.36], [-3.83, 2.66, 16.3], [-2.22, 0.24, 17.28], [-5.27, 0.45, 17.61], [-3.81, 6.01, 17.74], [-5.24, 2.49, 18.0], [-5.31, 4.59, 17.71], [-2.36, 4.54, 18.02], [-3.05, 1.98, 18.79], [-11.32, 2.89, 7.31], [-9.98, 1.39, 7.09], [-11.45, 4.93, 7.24], [-11.37, 6.92, 7.64], [-8.53, 0.17, 7.8], [-9.8, 4.92, 8.7], [-6.82, 4.83, 8.83], [-8.33, 3.45, 8.9], [-6.81, 6.94, 9.03], [-6.81, 2.06, 9.21], [-9.82, 2.04, 9.25], [-8.33, 6.78, 10.46], [-11.36, 6.78, 10.51], [-9.84, 5.33, 10.75], [-11.38, 1.85, 10.74], [-11.39, 3.93, 11.02], [-8.35, 3.88, 11.08], [-9.84, 1.73, 12.2], [-6.81, 1.69, 12.25], [-8.36, 0.27, 12.51], [-6.8, 3.78, 12.51], [-6.81, 5.86, 12.77], [-9.84, 5.82, 12.81], [-8.33, 3.67, 13.96], [-11.36, 3.61, 13.98], [-9.8, 2.2, 14.24], [-11.37, 5.7, 14.24], [-11.35, 0.78, 14.48], [-8.32, 0.74, 14.62], [-9.86, 5.61, 15.73], [-6.83, 5.58, 15.73], [-8.34, 4.16, 16.03], [-6.79, 0.63, 16.14], [-6.84, 2.71, 16.36], [-9.86, 2.73, 16.27], [-8.3, 0.47, 17.67], [-11.36, 0.52, 17.36], [-9.9, 6.08, 17.82], [-11.38, 2.61, 17.76], [-11.5, 4.68, 18.02], [-8.4, 4.68, 18.08], [-9.65, 2.48, 18.94], [-10.1, 3.96, 31.31], [-6.62, 6.5, 30.68], [-7.96, 2.2, 30.68], [-9.63, 6.69, 30.68], [-6.05, 3.96, 30.05], [-5.61, 1.28, 29.45], [-10.02, 2.18, 29.45], [-8.59, 4.92, 29.45], [-8.07, 0.46, 28.68], [-4.55, 3.08, 28.02], [-6.05, 5.71, 28.02], [-7.57, 3.1, 28.02], [-10.09, 3.96, 27.35], [-9.6, 1.33, 26.64], [-8.07, 5.71, 26.64], [-6.55, 1.35, 26.64], [-6.05, 3.96, 25.94], [-8.58, 3.09, 25.24], [-10.1, 5.71, 25.24], [-5.55, 6.59, 25.24], [-8.07, 0.47, 24.54], [-7.57, 4.85, 23.85], [-6.05, 2.22, 23.84], [-4.54, 4.86, 23.84], [-10.09, 3.99, 23.19], [-6.56, 6.63, 22.43], [-8.1, 2.24, 22.45], [-9.55, 6.52, 22.44], [-6.15, 4.0, 21.79], [-5.47, 1.38, 21.08], [-10.31, 2.16, 21.29], [-8.57, 4.64, 21.01], [-8.12, 0.61, 20.41], [-4.45, 3.56, 19.99], [-6.47, 5.79, 19.67], [-6.94, 2.76, 19.34], [-4.03, 0.46, 31.31], [-0.56, 3.0, 30.68], [-1.9, 5.7, 30.68], [-3.57, 3.19, 30.68], [-12.11, 0.46, 30.05], [-11.67, 4.79, 29.45], [-3.96, 5.69, 29.45], [-2.53, 1.41, 29.45], [-2.01, 3.96, 28.68], [-10.61, 6.59, 28.02], [-12.11, 2.2, 28.02], [-1.5, 6.6, 28.02], [-4.03, 0.46, 27.35], [-3.54, 4.84, 26.64], [-2.01, 2.2, 26.64], [-0.49, 4.85, 26.64], [-12.12, 0.46, 25.94], [-2.52, 6.59, 25.24], [-4.04, 2.21, 25.24], [-11.61, 3.09, 25.24], [-2.01, 3.98, 24.55], [-1.5, 1.34, 23.87], [-12.12, 5.7, 23.85], [-10.6, 1.3, 23.87], [-4.05, 0.47, 23.17], [-0.5, 3.1, 22.47], [-2.04, 5.73, 22.45], [-3.52, 3.08, 22.5], [-0.0, 0.41, 21.79], [-11.52, 4.84, 21.04], [-4.12, 5.81, 21.06], [-2.45, 1.24, 21.17], [-1.92, 4.02, 20.5], [-10.46, 6.78, 19.78], [-0.31, 2.19, 19.55], [-1.14, 6.45, 19.6]], "relaxed_positions_A": [[-5.25, 2.89, 7.31], [-3.91, 1.39, 7.09], [-5.39, 4.93, 7.24], [-5.3, 6.92, 7.64], [-2.47, 0.17, 7.8], [-3.73, 4.92, 8.7], [-0.76, 4.83, 8.83], [-2.27, 3.45, 8.9], [-0.75, 6.94, 9.03], [-0.74, 2.06, 9.21], [-3.76, 2.04, 9.25], [-2.27, 6.78, 10.46], [-5.29, 6.78, 10.51], [-3.77, 5.33, 10.75], [-5.32, 1.85, 10.74], [-5.33, 3.93, 11.02], [-2.29, 3.88, 11.08], [-3.78, 1.73, 12.2], [-0.74, 1.69, 12.25], [-2.3, 0.27, 12.51], [-0.73, 3.78, 12.51], [-0.74, 5.86, 12.77], [-3.78, 5.82, 12.81], [-2.27, 3.6, 13.92], [-5.34, 3.59, 13.99], [-3.79, 2.17, 14.25], [-5.34, 5.71, 14.23], [-5.34, 0.8, 14.61], [-2.3, 0.72, 14.56], [-3.76, 5.56, 15.6], [-0.73, 5.46, 15.69], [-2.31, 4.09, 15.96], [-0.72, 0.62, 15.92], [-0.8, 2.71, 16.38], [-3.81, 2.62, 16.3], [-2.17, 0.2, 17.33], [-5.26, 0.42, 17.56], [-3.79, 5.97, 17.69], [-5.21, 2.46, 18.02], [-5.3, 4.56, 17.72], [-2.36, 4.5, 18.02], [-3.05, 1.94, 18.82], [-11.32, 2.89, 7.31], [-9.98, 1.39, 7.09], [-11.45, 4.93, 7.24], [-11.37, 6.92, 7.64], [-8.53, 0.17, 7.8], [-9.8, 4.92, 8.7], [-6.82, 4.83, 8.83], [-8.33, 3.45, 8.9], [-6.81, 6.94, 9.03], [-6.81, 2.06, 9.21], [-9.82, 2.04, 9.25], [-8.33, 6.78, 10.46], [-11.36, 6.78, 10.51], [-9.84, 5.33, 10.75], [-11.38, 1.85, 10.74], [-11.39, 3.93, 11.02], [-8.35, 3.88, 11.08], [-9.84, 1.73, 12.2], [-6.81, 1.69, 12.25], [-8.36, 0.27, 12.51], [-6.8, 3.78, 12.51], [-6.81, 5.86, 12.77], [-9.84, 5.82, 12.81], [-8.32, 3.65, 13.97], [-11.37, 3.6, 13.98], [-9.81, 2.19, 14.25], [-11.37, 5.69, 14.24], [-11.35, 0.77, 14.5], [-8.33, 0.74, 14.62], [-9.86, 5.59, 15.75], [-6.83, 5.53, 15.72], [-8.35, 4.13, 16.04], [-6.81, 0.58, 16.15], [-6.83, 2.67, 16.34], [-9.86, 2.71, 16.28], [-8.28, 0.43, 17.67], [-11.36, 0.47, 17.37], [-9.9, 6.03, 17.84], [-11.39, 2.56, 17.79], [-11.51, 4.64, 18.03], [-8.4, 4.63, 18.11], [-9.64, 2.44, 18.95], [-10.09, 3.9, 31.37], [-6.62, 6.44, 30.74], [-7.96, 2.14, 30.74], [-9.63, 6.63, 30.74], [-6.05, 3.9, 30.11], [-5.61, 1.22, 29.51], [-10.02, 2.12, 29.51], [-8.59, 4.86, 29.51], [-8.07, 0.4, 28.74], [-4.55, 3.02, 28.08], [-6.05, 5.65, 28.08], [-7.56, 3.04, 28.08], [-10.09, 3.9, 27.41], [-9.6, 1.27, 26.7], [-8.07, 5.65, 26.7], [-6.55, 1.29, 26.7], [-6.05, 3.9, 26.0], [-8.58, 3.03, 25.3], [-10.1, 5.65, 25.3], [-5.55, 6.53, 25.3], [-8.08, 0.41, 24.6], [-7.57, 4.81, 23.92], [-6.05, 2.17, 23.91], [-4.53, 4.81, 23.89], [-10.07, 3.93, 23.23], [-6.56, 6.59, 22.49], [-8.09, 2.18, 22.52], [-9.53, 6.47, 22.48], [-6.16, 3.94, 21.84], [-5.44, 1.35, 21.11], [-10.3, 2.1, 21.33], [-8.57, 4.54, 21.02], [-8.1, 0.58, 20.47], [-4.45, 3.53, 20.02], [-6.52, 5.69, 19.7], [-6.92, 2.62, 19.33], [-4.03, 0.4, 31.37], [-0.56, 2.94, 30.74], [-1.89, 5.64, 30.74], [-3.57, 3.13, 30.74], [-12.11, 0.4, 30.11], [-11.67, 4.73, 29.51], [-3.95, 5.63, 29.51], [-2.53, 1.35, 29.51], [-2.01, 3.9, 28.74], [-10.61, 6.53, 28.08], [-12.11, 2.14, 28.08], [-1.5, 6.54, 28.08], [-4.03, 0.4, 27.41], [-3.53, 4.78, 26.7], [-2.01, 2.15, 26.7], [-0.49, 4.79, 26.7], [-12.12, 0.4, 26.0], [-2.52, 6.53, 25.3], [-4.03, 2.15, 25.3], [-11.61, 3.03, 25.3], [-2.0, 3.91, 24.63], [-1.51, 1.27, 23.93], [-12.11, 5.64, 23.89], [-10.59, 1.24, 23.93], [-4.05, 0.42, 23.22], [-0.5, 3.05, 22.52], [-2.05, 5.67, 22.51], [-3.5, 3.04, 22.56], [0.01, 0.33, 21.84], [-11.48, 4.76, 21.06], [-4.08, 5.84, 21.04], [-2.44, 1.2, 21.2], [-1.92, 3.98, 20.53], [-10.41, 6.69, 19.8], [-0.31, 2.11, 19.55], [-1.12, 6.42, 19.64]], "largest_force_eV_per_A": 0.074}, "run_times": ["structure search with the learned potential PET-MAD and D3 (156 atoms): 635 s on 16 vCPUs (AMD EPYC).", "r²SCAN+rVV10 relaxation of a slab in our DFT code, 7 runs (72 to 156 atoms): 84 to 829 s each on 16 vCPUs (AMD EPYC, Intel Xeon).", "r²SCAN+rVV10 single point of a slab in our DFT code, 3 runs (156 atoms): 158 to 420 s each on 60 vCPUs (Intel Xeon).", "r²SCAN+rVV10 single point of a slab in our DFT code, 4 runs (72 to 84 atoms): 123 to 172 s each on 16 vCPUs (AMD EPYC, Intel Xeon)."]}